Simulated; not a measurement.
{"material": "amorphous SiO₂/largely crystalline HfO₂ with an oxide layer of 75% Nd and 25% In", "family": "dipole layers between amorphous silica and largely crystalline hafnia", "design": {"dopant": "In", "codopant": "Nd", "share": 75}, "added_cations_1e14_per_cm2": {"In": 1.81, "Nd": 5.44}, "method": "Learned potentials made this structure. NEP89 quenched the two films, and PET-MAD relaxed them, and then, with every mass set to 25 u, melted the middle of the stack at 5000 K, held it at 3200 K for 4.5 ps, cooled it to 1400 K in 9 ps and then to 100 K, and relaxed it. r²SCAN in our DFT code at 500 eV (PAW, Γ point, dipole correction) then relaxed it for up to 12 steps, towards 0.12 eV/Å. Atoms tagged 0 stayed where the potentials put them, and those tagged 2 moved as one body. The undoped stacks' and crystalline oxides' values were calculated beforehand in our DFT code, with the same PAW files. A threshold shift is the vacuum step of a blank, which is the same stack with a layer of HfO₂, less this stack's. The learned potential is poor for open 4f shells, so it melted La in place of Nd, and only the DFT relaxation tells the two apart. There Nd is trivalent, with its 4f electrons held in the core, so their levels are left out of the gap.", "check_against_measurements": "This method missed its check: for six elements, differences between mean shifts were 0.32 V off, where 0.25 was allowed and predicting no change gives 0.44. That supports a large change's direction, and not its size. The other quantities are unchecked. No measured shift was compared for In. No measured shift was compared for Nd.", "limits": "There is no silicon channel, gate metal or fixed charge, and the layer was put at the interface by hand. The potentials have no explicit long-range electrostatics. PET-MAD's energies favour large dipoles more than r²SCAN's do, so it probably exaggerates differences between layers. The slab's free faces can set its gap. The melt's height is fixed by an assumed volume for each oxide, which the added thickness mostly repeats.", "note": "This is one small glass. Its step scatters from glass to glass by 0.6 to 1.2 V, depending on the layer, so only the mean of many is a prediction. A state's shares are as our DFT code divides it among the atoms, and another division would give other shares.", "caution": "Some of these results are doubtful; see the notes after them.", "zero_of_the_shifts": "The blank only adds HfO₂ to HfO₂, which should shift nothing, yet its vacuum step lies 0.26 ± 0.05 V from that of the stack with no layer, for an unknown cause. So the zero of these shifts is unsure by about that much, and those from the blank were mostly more negative than the measured ones.", "threshold_shift_of_all_cells_V": {"mean": -0.506, "standard_error": 0.07, "cells": 128, "mean_from_the_stack_with_no_layer": -0.242}, "r2SCAN": {"vacuum_step_hafnia_less_silica_eV": -0.495, "slab_gap_eV": 3.366, "highest_filled_state_shares": {"Si": 0.0, "O": 0.94, "Hf": 0.05, "In": 0.0, "Nd": 0.01}, "lowest_empty_state_shares": {"Si": 0.06, "O": 0.61, "Hf": 0.04, "In": 0.12, "Nd": 0.18}, "threshold_shift_V": -0.9, "largest_force_left_eV_per_angstrom": 0.065, "dopants": {"In": {"effective_coordination_number": 5.11, "oxygen_bond_angstrom": 2.139, "share_of_its_oxygens_on_Si": 0.2, "share_of_its_oxygens_on_Hf": 0.6}, "Nd": {"effective_coordination_number": 4.76, "oxygen_bond_angstrom": 2.342, "share_of_its_oxygens_on_Si": 0.37, "share_of_its_oxygens_on_Hf": 0.63}}, "Si_O_Si_bridges": 43, "oxygens_on_one_Si": 10, "O_O_bonds": 0}, "structure_from_the_learned_potentials": {"cell_angstrom": [10.5, 10.5, 29.0], "elements": "Si O O Si O O O O O O O O O O Si O O O O Si O Si O Si O O O Si O O Si O Si Si O O O O O Si O O Si Si Si Si Si O O O O O O Si Si O O O Si Si Si Si O O O O O O Si Si O O O O Hf O O Hf Hf O O Hf O O O O O Hf Hf O O Hf Hf O O Hf O O O O O Hf O O O Hf Hf Hf O O Hf O O O Hf O O O O O O O O Hf O Hf Hf Hf Hf O O O O O O O O Hf Hf Hf Hf O O O O In O O Nd O Nd O Nd Nd O Nd O O O Nd O In O O", "tags": "10011111001101001000000010101101100110010001010000011001001111001111100122122122222111111222112121112121222112121222112211221121211122121222111111111111111111111111", "positions_angstrom": [[6.169, 5.673, 9.609], [6.033, 1.217, 6.166], [3.886, 8.082, 8.482], [4.93, 4.917, 12.232], [2.176, 1.892, 12.559], [1.249, 6.211, 11.669], [10.041, 0.438, 9.681], [9.196, 3.311, 9.31], [4.447, 2.524, 7.893], [1.002, 2.716, 5.13], [9.68, 10.162, 16.384], [7.1, 4.446, 10.099], [8.086, 0.843, 7.852], [1.611, 7.937, 9.712], [3.244, 1.565, 8.423], [6.092, 9.52, 7.698], [1.29, 3.688, 11.014], [9.304, 9.105, 7.901], [6.905, 5.936, 5.895], [1.547, 9.244, 5.733], [5.449, 5.414, 8.145], [9.769, 4.477, 8.362], [0.288, 3.91, 7.262], [2.596, 6.413, 5.856], [9.708, 7.501, 14.19], [10.462, 9.365, 5.454], [7.793, 9.58, 10.001], [6.982, 0.121, 6.869], [6.179, 4.112, 12.936], [5.065, 5.715, 10.801], [2.14, 1.703, 5.744], [8.046, 2.27, 11.463], [7.503, 8.18, 10.788], [4.805, 9.402, 8.67], [7.857, 9.764, 5.8], [9.447, 4.611, 11.581], [4.711, 9.904, 12.96], [8.753, 5.523, 7.672], [1.642, 5.239, 5.258], [2.64, 2.844, 11.303], [5.622, 3.816, 5.994], [9.032, 7.354, 5.837], [8.516, 5.862, 6.108], [9.772, 8.491, 12.949], [4.952, 2.414, 6.342], [2.544, 2.11, 14.225], [9.152, 8.893, 6.266], [4.192, 6.049, 5.837], [2.104, 0.169, 5.192], [2.278, 7.878, 5.151], [9.487, 4.816, 5.247], [2.894, 1.938, 9.977], [9.405, 10.051, 13.346], [5.515, 5.344, 6.509], [2.284, 7.912, 8.234], [4.987, 9.665, 10.254], [2.138, 6.531, 7.411], [2.01, 1.713, 7.38], [8.836, 10.288, 8.905], [1.779, 7.741, 11.308], [0.404, 5.048, 10.905], [8.345, 3.617, 10.69], [3.814, 0.082, 8.26], [1.738, 9.137, 7.337], [0.141, 5.436, 9.38], [4.122, 1.966, 14.343], [7.08, 7.037, 9.682], [8.814, 7.915, 11.712], [4.777, 8.946, 11.692], [0.465, 4.179, 5.672], [3.65, 2.209, 5.395], [6.22, 8.163, 11.824], [7.324, 10.047, 23.804], [2.076, 3.036, 23.821], [4.923, 9.875, 18.474], [2.077, 10.04, 23.809], [4.52, 6.533, 23.87], [2.208, 8.429, 19.7], [5.949, 3.036, 22.33], [9.764, 3.04, 23.867], [7.324, 3.043, 23.798], [0.704, 10.041, 22.338], [9.766, 6.543, 23.861], [6.546, 5.027, 18.032], [3.456, 10.158, 19.93], [6.142, 6.602, 20.185], [3.478, 3.047, 19.79], [2.768, 4.818, 16.277], [7.594, 4.999, 19.782], [2.076, 6.543, 23.82], [4.52, 3.031, 23.865], [0.706, 3.042, 22.346], [2.175, 4.666, 19.618], [1.064, 1.191, 18.08], [10.089, 4.791, 22.052], [9.256, 1.121, 15.082], [2.112, 8.288, 21.858], [0.885, 10.052, 20.192], [6.227, 0.958, 18.15], [7.35, 1.205, 14.828], [7.361, 8.29, 21.853], [10.267, 2.928, 18.079], [10.087, 8.292, 22.046], [4.64, 4.208, 15.972], [2.116, 4.793, 21.865], [8.619, 8.291, 23.435], [3.368, 1.283, 23.443], [7.429, 1.082, 19.753], [1.473, 6.54, 20.058], [7.362, 4.798, 21.849], [2.358, 1.36, 19.738], [4.519, 10.033, 23.868], [1.344, 4.247, 17.7], [9.765, 10.041, 23.861], [8.615, 1.291, 23.432], [7.359, 1.292, 21.846], [8.103, 5.457, 15.223], [3.592, 5.231, 18.213], [10.088, 1.294, 22.048], [4.833, 1.284, 22.046], [6.136, 9.973, 20.224], [9.87, 2.388, 13.598], [4.838, 4.787, 22.055], [3.368, 8.283, 23.443], [6.568, 3.003, 20.108], [7.695, 8.172, 19.759], [8.616, 4.791, 23.435], [10.047, 10.024, 18.455], [5.95, 10.037, 22.335], [0.902, 3.028, 20.094], [9.07, 4.162, 18.841], [5.756, 7.078, 15.83], [2.112, 1.296, 21.858], [4.836, 8.285, 22.052], [2.457, 6.548, 15.564], [7.326, 6.542, 23.814], [3.56, 1.128, 17.894], [0.707, 6.542, 22.343], [5.955, 6.537, 22.34], [3.371, 4.784, 23.448], [2.281, 0.07, 16.758], [3.909, 8.011, 18.794], [6.479, 8.449, 18.053], [9.701, 2.815, 16.149], [3.347, 8.051, 11.736], [6.094, 5.192, 14.887], [9.023, 1.38, 18.557], [3.898, 3.692, 11.787], [3.984, 7.986, 14.691], [9.122, 8.24, 18.13], [9.927, 4.514, 14.438], [1.968, 3.557, 14.781], [6.006, 1.589, 13.15], [8.205, 7.861, 16.138], [1.736, 0.893, 14.987], [5.176, 3.073, 18.051], [4.51, 5.935, 13.408], [8.738, 6.558, 20.118], [8.688, 9.933, 20.016], [10.278, 1.114, 11.761], [3.946, 9.506, 16.496], [5.254, 6.631, 18.096], [1.423, 9.092, 17.866], [0.789, 8.692, 12.198]]}, "structure_after_r2SCAN": {"cell_angstrom": [10.5, 10.5, 29.0], "elements": "Si O O Si O O O O O O O O O O Si O O O O Si O Si O Si O O O Si O O Si O Si Si O O O O O Si O O Si Si Si Si Si O O O O O O Si Si O O O Si Si Si Si O O O O O O Si Si O O O O Hf O O Hf Hf O O Hf O O O O O Hf Hf O O Hf Hf O O Hf O O O O O Hf O O O Hf Hf Hf O O Hf O O O Hf O O O O O O O O Hf O Hf Hf Hf Hf O O O O O O O O Hf Hf Hf Hf O O O O In O O Nd O Nd O Nd Nd O Nd O O O Nd O In O O", "tags": "10011111001101001000000010101101100110010001010000011001001111001111100122122122222111111222112121112121222112121222112211221121211122121222111111111111111111111111", "positions_angstrom": [[6.189, 5.634, 9.596], [6.033, 1.217, 6.166], [3.886, 8.082, 8.482], [4.914, 4.824, 12.188], [2.03, 1.826, 12.42], [1.215, 6.216, 11.66], [10.083, 0.463, 9.604], [9.22, 3.289, 9.286], [4.447, 2.524, 7.893], [1.002, 2.716, 5.13], [9.461, 10.028, 16.153], [7.122, 4.402, 10.057], [8.086, 0.843, 7.852], [1.603, 7.932, 9.7], [3.244, 1.565, 8.423], [6.092, 9.52, 7.698], [1.274, 3.716, 10.927], [9.304, 9.105, 7.901], [6.905, 5.936, 5.895], [1.547, 9.244, 5.733], [5.449, 5.414, 8.145], [9.769, 4.477, 8.362], [0.288, 3.91, 7.262], [2.596, 6.413, 5.856], [9.762, 7.515, 14.124], [10.462, 9.365, 5.454], [7.83, 9.566, 9.999], [6.982, 0.121, 6.869], [6.138, 3.964, 12.855], [5.07, 5.634, 10.768], [2.14, 1.703, 5.744], [8.041, 2.175, 11.374], [7.535, 8.139, 10.739], [4.805, 9.402, 8.67], [7.857, 9.764, 5.8], [9.432, 4.57, 11.57], [4.736, 9.817, 12.94], [8.753, 5.523, 7.672], [1.642, 5.239, 5.258], [2.572, 2.83, 11.244], [5.622, 3.816, 5.994], [9.032, 7.354, 5.837], [8.516, 5.862, 6.108], [9.779, 8.464, 12.862], [4.952, 2.414, 6.342], [2.382, 2.021, 14.076], [9.152, 8.893, 6.266], [4.192, 6.049, 5.837], [2.104, 0.169, 5.192], [2.278, 7.878, 5.151], [9.487, 4.816, 5.247], [2.876, 1.915, 9.953], [9.332, 10.012, 13.198], [5.515, 5.344, 6.509], [2.284, 7.912, 8.234], [4.999, 9.655, 10.25], [2.138, 6.531, 7.411], [2.01, 1.713, 7.38], [8.853, 10.298, 8.896], [1.78, 7.728, 11.289], [0.369, 5.058, 10.887], [8.349, 3.551, 10.659], [3.814, 0.082, 8.26], [1.738, 9.137, 7.337], [0.1, 5.47, 9.372], [3.944, 1.801, 14.219], [7.09, 7.004, 9.64], [8.853, 7.827, 11.636], [4.803, 8.885, 11.658], [0.465, 4.179, 5.672], [3.65, 2.209, 5.395], [6.25, 8.114, 11.773], [7.29, 9.932, 23.516], [2.042, 2.921, 23.534], [4.905, 9.791, 18.195], [2.042, 9.925, 23.521], [4.486, 6.418, 23.582], [2.177, 8.319, 19.402], [5.914, 2.921, 22.042], [9.73, 2.925, 23.58], [7.29, 2.928, 23.51], [0.669, 9.926, 22.05], [9.731, 6.428, 23.573], [6.505, 4.881, 17.73], [3.428, 10.042, 19.653], [6.098, 6.493, 19.884], [3.437, 2.935, 19.549], [2.757, 4.727, 16.072], [7.543, 4.87, 19.5], [2.042, 6.428, 23.532], [4.486, 2.916, 23.577], [0.672, 2.927, 22.059], [2.141, 4.563, 19.359], [1.024, 1.075, 17.8], [10.055, 4.676, 21.764], [9.147, 1.071, 14.928], [2.078, 8.173, 21.57], [0.857, 9.94, 19.902], [6.185, 0.892, 17.875], [7.254, 1.213, 14.676], [7.326, 8.175, 21.565], [10.252, 2.82, 17.881], [10.053, 8.177, 21.758], [4.599, 4.021, 15.779], [2.081, 4.678, 21.577], [8.584, 8.176, 23.147], [3.334, 1.168, 23.155], [7.392, 0.98, 19.471], [1.447, 6.436, 19.77], [7.328, 4.683, 21.561], [2.323, 1.237, 19.47], [4.485, 9.918, 23.58], [1.31, 4.151, 17.443], [9.731, 9.926, 23.573], [8.581, 1.176, 23.144], [7.325, 1.176, 21.558], [8.116, 5.446, 15.056], [3.579, 5.115, 17.996], [10.054, 1.179, 21.76], [4.798, 1.169, 21.758], [6.102, 9.875, 19.937], [9.794, 2.341, 13.451], [4.804, 4.672, 21.767], [3.334, 8.168, 23.156], [6.508, 2.898, 19.826], [7.679, 8.057, 19.493], [8.582, 4.676, 23.147], [9.997, 9.911, 18.189], [5.916, 9.922, 22.047], [0.874, 2.902, 19.821], [9.074, 4.047, 18.667], [5.752, 6.97, 15.666], [2.078, 1.18, 21.57], [4.802, 8.169, 21.764], [2.469, 6.456, 15.377], [7.291, 6.427, 23.526], [3.526, 1.046, 17.644], [0.672, 6.426, 22.055], [5.92, 6.422, 22.052], [3.337, 4.669, 23.16], [2.262, -0.022, 16.501], [3.874, 7.917, 18.491], [6.479, 8.379, 17.781], [9.612, 2.761, 15.967], [3.357, 8.001, 11.708], [6.13, 5.043, 14.857], [9.001, 1.282, 18.314], [3.837, 3.631, 11.769], [4.016, 7.865, 14.546], [9.147, 8.083, 17.917], [9.923, 4.388, 14.321], [1.864, 3.499, 14.587], [5.86, 1.546, 13.078], [8.19, 7.769, 15.949], [1.522, 0.829, 14.805], [5.087, 2.962, 17.886], [4.53, 5.85, 13.346], [8.681, 6.427, 19.862], [8.651, 9.827, 19.738], [10.255, 1.01, 11.718], [3.936, 9.444, 16.221], [5.237, 6.531, 17.848], [1.397, 9.0, 17.565], [0.794, 8.722, 12.133]]}, "notes_on_the_results": {"known_limit": "Where our DFT code holds a lanthanide's 4f shell in the core, it uses pslibrary's PAW files with an added f projector. That projector was set by agreement with VASP, so a repeat in VASP isn't wholly independent. "}, "run_times": ["melt and quench of 2 cells with the learned potential PET-MAD, 64 runs (164 atoms): 2,383 to 6,488 s each on 4 vCPUs (AMD EPYC, Intel Xeon).", "r²SCAN relaxation in our DFT code, 128 runs (164 atoms): 178 to 1,226 s each on 16 vCPUs (AMD EPYC, Intel Xeon).", "HSE06 single point in our DFT code, 4 runs (164 atoms): 500 to 1,017 s each on 16 vCPUs (AMD EPYC, Intel Xeon)."]}